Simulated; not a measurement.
{"formula": "TiO2", "space_group": "Pbca", "property": "point defect", "of": {"defect": "Al on Ti's site"}, "method": {"name": "DD-RSH-CAM supercell at one k-point, with the atoms held where r²SCAN left them after a search in PBEsol, and corrected for its size", "program": "VASP 6.6.1, with our DFT code for the band gap and the permittivities, and pydefect 0.10.1 for the correction", "known_error": "Four deep acceptors' levels were 0.4 to 1.2 eV deeper than measured."}, "notes": ["Charges from +3 to −1 were calculated, in a supercell of 96 atoms whose images lie 10.7 Å apart. There, at one mean-value k-point, away from Γ, VASP relaxed twelve defect structures with PBEsol, and then, with r²SCAN, the best at each charge that the defect held. A relaxation stops, often at its first step in the second functional, once it is predicted to gain under 4 meV more in the first or 8 meV in the second, and that gain is counted. One that runs out of steps may have up to 50 meV left. The size correction (after Kumagai and Oba) uses a static permittivity of 51 to 78 by axis.", "Only the nearest neighbours are listed, so longer bonds may be left out.", "The remaining notes are on the crystal's structure and ground state.", "The gap in r²SCAN is typically 20 to 30% too narrow, by our tests."], "caution": "Some of these results are doubtful; see the notes after them.", "values": {"host_band_gap_eV": 4.68, "stable_charges": null, "transition_levels": [{"charges": "+2/-1", "above_valence_band_eV": null, "below_conduction_band_eV": null}]}, "structure": {"cell": {"a": 5.135, "b": 9.189, "c": 5.454}, "sites": [["Ti", "8c", 0.1382, 0.129, 0.0944], ["O", "8c", 0.0353, 0.7302, 0.11], ["O", "8c", 0.1829, 0.5103, 0.3511]], "relaxed_in": "r²SCAN", "starting_structure": "a measured one from the Crystallography Open Database"}, "ground_state": {"method": "r²SCAN", "program": "our DFT code", "energy_above_hull_meV_per_atom": 0, "magnetic_order": "none"}, "notes_on_the_results": {"notes": ["VASP then ran DD-RSH-CAM on five of the defect's structures and on the perfect cell, with the atoms held. Those are the states that were stable in r²SCAN or might become so, and the hybrid hasn't tested any other charge. The valence-band top is the perfect cell's highest level, moved by r²SCAN's step from its k-point to the true top, and the gap of 4.7 eV is DD-RSH-CAM's by our DFT code. DD-RSH-CAM's share of exact exchange falls from 100% at short range to 16% at long range, which is the inverse of the crystal's electronic permittivity, and is half way between at 0.3 Å. Where a band edge is made of d levels whose shell isn't full, DD-RSH-CAM's gap can be far too wide: by 1 to 3 eV in the monoxides from MnO to NiO (Liu et al., 2020, J. Phys.: Condens. Matter 32, 015502). In our tests it is 0.7 eV too wide in TiO₂, whose shell is empty, and in LiCoO₂, whose cobalt has no moment, it is 6.5 eV where HSE06 gives 4.2.", "The study in r²SCAN has these doubts. The closed shell at a charge of +1 came out unstable beside a stable open one, from whose structure it wasn't started. So a lower form or spin of it may have been missed, and its energy and levels aren't settled. The hybrid ran only on its structures, so a level beside a charge of +1 isn't settled here either.", "As the Fermi level rises through the gap, the defect's charge seems to go from +2 to −1. (+2/−1) isn't settled, and came out 1.52 eV above the valence-band top and 3.17 eV below the conduction-band bottom. It takes more than one electron at once (negative U), and there the charge +1 lies 0.18 eV higher and 0 lies 0.09 eV higher.", "Counting from the valence-band top, the study from r²SCAN's energies, in HSE06's gap of 3.9 eV, has (+2/−1) at 0.78 eV. That puts (+2/−1) 3.09 eV below HSE06's conduction-band bottom. Not all of that study's levels are settled.", "At a charge of −1, it has 6 O at 1.90 to 1.94 Å, where Ti had 6 O at 1.86 to 2.06 Å. At a charge of +2, with one unpaired electron and 86% of the atoms' spin on two O, it has 5 O at 1.74 to 1.96 Å, where Ti had 6 O at 1.86 to 2.06 Å (of which 1 O is now 2.57 Å away), and lies 0.5 Å off the site, and one O atom has moved 1.2 Å off its site.", "At a charge of +2, DD-RSH-CAM leaves a force of 1.9 eV/Å, net of any in the perfect cell, on an atom, so that state might gain up to some tenths of an eV by relaxing.", "Another form of this crystal is 5 meV per atom lower, so this one may be unstable to a distortion that this supercell can't hold."]}, "run_times": {"this_property": ["Our DFT code, r²SCAN DFPT permittivity and Born charges with their ground state (24 atoms, 72 k-points, further k-points of its own for the field's response): 14 s on 16 vCPUs (AMD EPYC).", "Our DFT code, RPA@r²SCAN dielectric matrix at one q-point with its ground state (24 atoms, 4 k-points, 1,074 empty bands, 150 eV screening cutoff): 35 s on 16 vCPUs (AMD EPYC).", "Our DFT code, DD-RSH-CAM single point (24 atoms, 54 k-points): 77 s on 16 vCPUs (AMD EPYC).", "Our DFT code, DD-RSH-CAM's screened stand-in single point with band energies (24 atoms, 54 k-points, bands at 1 k-point): 2.4 min on 16 vCPUs (AMD EPYC).", "Our DFT code, r²SCAN single point (24 atoms, 36 k-points): 10 s on 4 vCPUs (AMD EPYC).", "Our DFT code, HSE06 single point with band energies (24 atoms, 54 k-points, bands at 1 k-point): 77 s on 16 vCPUs (AMD EPYC).", "Our DFT code, r²SCAN single point with band energies (24 atoms, 72 k-points, bands at 4 k-points): 15 s on 4 vCPUs (AMD EPYC).", "Our DFT code, r²SCAN DFPT Γ-point phonons, permittivity and Born charges with their ground state (24 atoms, 72 k-points, further k-points of its own for the field's response): 79 s on 16 vCPUs (AMD EPYC).", "pydefect, finite-size charge corrections, 25 runs: 2 to 4 s each on 4 vCPUs, summing to 61 s.", "Its runs, timed or not, include those on the perfect crystal, and the semilocal search for the defect's structures."]}}